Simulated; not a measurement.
{"formula": "K2HgZnAs2", "space_group": "P-6m2", "property": "relaxed structure and formation energy", "method": {"name": "r²SCAN+rVV10", "program": "our DFT code"}, "notes": ["A learned potential took the relaxation's first steps, and DFT finished it. No distortion of lower symmetry was looked for, except any that an order of spins or orbitals brings, so the crystal may be unstable against one.", "The values with spin–orbit coupling rest on a further run, with no atom moved. All the others leave it out. In our tests on six compounds, our DFT code and VASP differed by 0.01 eV per atom on average in the coupling's effect on the formation energy.", "The hull is built from a list of measured and predicted phases of these elements, in the same method. Most of those were relaxed by a learned potential and then loosely by DFT, which in a few left the potential's cell as it was.", "A label such as As1 counts that element's sites, in the structure's order.", "Our list of phases has no other structure of this formula, so none was compared."], "caution": "Some of these results are doubtful; see the notes after them.", "values": {"formation_energy_eV_per_atom": -0.486, "energy_above_hull_meV_per_atom": 35, "cohesive_energy_eV_per_atom": 2.22, "band_gap_eV": 0.0, "states_at_fermi_level_per_eV_per_atom": 0.02, "unenhanced_sommerfeld_coefficient_mJ_per_K2_per_mol_of_atoms": 0.05, "density_g_per_cm3": 4.95, "volume_Å3_per_atom": 27.62, "magnetic_order": "none", "formation_energy_with_spin_orbit_eV_per_atom": -0.503, "band_gap_with_spin_orbit_eV": 0.0, "states_at_fermi_level_with_spin_orbit_per_eV_per_atom": 0.015, "dimensions_of_bonding": 3, "is_polar": false, "nearest_neighbours_Å": {"Hg–As": 2.54, "Zn–As": 2.54, "K–Zn": 3.53}, "neighbours": {"K": "3 Zn at 3.53 Å, 6 As (3 at 3.53 and 3 at 3.56 Å) and 3 Hg at 3.56 Å [KAs₆ octahedron, angles 76 to 104°]", "Hg": "3 As at 2.54 Å and 6 K at 3.56 Å [HgAs₃ trigonal plane]", "Zn": "3 As at 2.54 Å and 6 K at 3.53 Å [ZnAs₃ trigonal plane]", "As1": "3 Zn at 2.54 Å and 6 K at 3.53 Å [AsZn₃K₆ tricapped trigonal prism]", "As2": "3 Hg at 2.54 Å and 6 K at 3.56 Å [AsHg₃K₆ tricapped trigonal prism]"}, "lowest_mixture_of_other_formulas": [{"formula": "KHgAs", "space_group": "P6_3/mmc", "share_of_atoms": 0.5, "formation_energy_eV_per_atom": -0.45, "structure_is_from": "the Materials Project"}, {"formula": "KZnAs", "space_group": "P6_3/mmc", "share_of_atoms": 0.5, "formation_energy_eV_per_atom": -0.592, "structure_is_from": "the Materials Project"}], "energy_above_that_mixture_meV_per_atom": 35}, "structure": {"cell": {"a": 4.391, "c": 9.927}, "sites": [["K", "2g", 0, 0, 0.2521], ["Hg", "1c", "1/3", "2/3", 0], ["Zn", "1f", "2/3", "1/3", 0.5], ["As", "1d", "1/3", "2/3", 0.5], ["As", "1e", "2/3", "1/3", 0]], "relaxed_in": "r²SCAN+rVV10", "before_relaxation": {"source": "a calculated one from the Open Quantum Materials Database", "space_group": "P-6m2", "cell": {"a": 4.464, "c": 10.251}, "sites": [["K", "2g", 0, 0, 0.2522], ["Hg", "1c", "1/3", "2/3", 0], ["Zn", "1f", "2/3", "1/3", 0.5], ["As", "1d", "1/3", "2/3", 0.5], ["As", "1e", "2/3", "1/3", 0]]}}, "notes_on_the_results": {"notes": ["The states at the Fermi level are averaged over about 0.1 eV. The mesh of k-points doesn't resolve so few, so they and the Sommerfeld coefficient are only rough.", "Through its 3 As, Hg shares corners with 6 Hg (Hg–As–Hg 120°). Through its 3 As, Zn shares corners with 6 Zn (Zn–As–Zn 120°). That count leaves out K.", "The formation energy is relative to bcc K, solid Hg, hcp Zn and grey As.", "No lower state came from starting with parallel spins.", "Any gap is under 0.05 eV, as the valence and conduction bands touch or nearly do.", "With spin–orbit coupling any gap is at most 0.03 eV.", "Its bands, in r²SCAN+rVV10, touch or overlap only slightly, and that functional can close a real gap."], "on_the_method": {"known_error": "On compounds with a large volume per atom in our tests, it missed measured formation enthalpies by 0.06 eV per atom and volumes by 1.7% on average. Its competing phases and elements may have used any of our builds. Put on one zero, their energies agreed within 0.13 meV per atom in nine of ten, but about one magnetic run in fifty ended in another state."}}, "run_times": {"relaxation_and_ground_state": ["The learned potential PET-MAD, first guess at the structure, which DFT may not use (6 atoms): 9 s on 4 vCPUs (Intel Xeon).", "Our DFT code, r²SCAN+rVV10 single point, 5 runs (6 atoms): from 11 s (256 k-points, light settings) to 18 s (605 k-points) on 4 vCPUs (Intel Xeon), summing to 73 s.", "Our DFT code, r²SCAN+rVV10 relaxation (6 atoms, 324 k-points, 4 steps): 25 s on 4 vCPUs (Intel Xeon).", "Our DFT code, r²SCAN+rVV10 single point with band energies, 3 runs (6 atoms, 324 k-points): from 14 s (bands at 15 k-points) to 34 s (bands at 129 k-points) on 4 vCPUs (Intel Xeon), summing to 63 s.", "Our DFT code, r²SCAN+rVV10 single point with band energies (6 atoms, 324 k-points, bands at 362 k-points): 14 s on 16 vCPUs (Intel Xeon).", "Our DFT code, r²SCAN+rVV10 single point with density of states (6 atoms, 147 k-points, 1,176-point k-mesh for the density of states): 24 s on 4 vCPUs (Intel Xeon).", "Our DFT code, r²SCAN+rVV10+SOC single point with density of states (6 atoms, 147 k-points, 1,176-point k-mesh for the density of states): 67 s on 16 vCPUs (Intel Xeon).", "Our DFT code, r²SCAN+rVV10+SOC single point with band energies (6 atoms, 147 k-points, bands at 10 k-points): 13 s on 16 vCPUs (Intel Xeon).", "Together these used 38 vCPU-minutes."]}}